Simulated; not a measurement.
{"formula": "C15H10ClN3O5", "space_group": "P-1", "property": "Bader charges", "method": {"name": "r²SCAN+rVV10, with Bader's analysis of the density", "program": "our DFT code", "known_error": "In our tests on over 100 crystals, our DFT code's and VASP's mean charges of an element differed by 0.01 e in the median, and by about 0.3 e at most, in perchlorates, where our DFT code's match a calculation with all the electrons."}, "notes": ["Sites are numbered by element in the order of the structure's list, and are given only where an element's atoms differ by 0.05 e or more.", "A Bader charge is not an oxidation state: in a salt it's usually smaller, and in an alloy it also counts how the atoms share the space.", "Our own script averages the atoms' charges, and gives any maximum of the density on a bond between two like atoms of a non-metal or metalloid to those atoms."], "caution": "The crystal's structure or ground state is in some doubt; see the notes after the results.", "structure": {"cell": {"a": 4.885, "b": 9.853, "c": 14.453, "alpha": 99.6, "beta": 89.46, "gamma": 87.29}, "sites": [["C", "2i", 0.0407, 0.1867, 0.2031], ["C", "2i", 0.0852, 0.4639, 0.6353], ["C", "2i", 0.0606, 0.1523, 0.291], ["C", "2i", 0.0501, 0.6941, 0.2618], ["C", "2i", 0.1063, 0.9427, 0.679], ["C", "2i", 0.0743, 0.6413, 0.3445], ["C", "2i", 0.1379, 0.3594, 0.805], ["C", "2i", 0.1656, 0.3068, 0.8929], ["C", "2i", 0.1636, 0.8767, 0.8552], ["C", "2i", 0.1943, 0.1213, 0.4331], ["C", "2i", 0.2188, 0.8402, 0.9484], ["C", "2i", 0.2732, 0.5178, 0.7008], ["C", "2i", 0.2973, 0.4658, 0.7844], ["C", "2i", 0.3041, 0.0071, 0.7354], ["C", "2i", 0.3324, 0.9711, 0.8242], ["H", "2i", 0.0634, 0.5036, 0.5704], ["H", "2i", 0.1703, 0.2623, 0.1816], ["H", "2i", 0.1954, 0.1918, 0.0294], ["H", "2i", 0.1701, 0.1861, 0.5015], ["H", "2i", 0.1748, 0.7764, 0.2479], ["H", "2i", 0.3648, 0.31, 0.9266], ["H", "2i", 0.3979, 0.601, 0.6876], ["H", "2i", 0.371, 0.0484, 0.4314], ["H", "2i", 0.4317, 0.0814, 0.7114], ["H", "2i", 0.4842, 0.0185, 0.8717], ["O", "2i", 0.0484, 0.9547, 0.5889], ["O", "2i", 0.2258, 0.2054, 0.3623], ["O", "2i", 0.2923, 0.6532, 0.4867], ["O", "2i", 0.4167, 0.7893, 0.3928], ["O", "2i", 0.4465, 0.8483, 0.984], ["N", "2i", 0.0022, 0.7928, 0.9921], ["N", "2i", 0.0438, 0.7429, 0.0727], ["N", "2i", 0.2741, 0.6985, 0.4128], ["Cl", "2i", 0.5198, 0.5405, 0.8678]], "relaxed_in": "r²SCAN+rVV10", "starting_structure": "a measured one from the Crystallography Open Database"}, "values": {"mean_charges_e": {"C": 0.3, "H": 0.15, "O": -0.89, "N": -0.43, "Cl": -0.21}, "charges_of_unlike_sites_e": {"C1": 0.02, "C2": 0.02, "C3": 0.49, "C4": 0.03, "C5": 0.48, "C6": 0.22, "C7": 0.05, "C8": 0.66, "C9": -0.02, "C10": 0.94, "C11": 1.48, "C12": 0.03, "C13": 0.05, "C14": 0.02, "C15": -0.02, "H1": 0.13, "H2": 0.08, "H3": 0.51, "H4": 0.09, "H5": 0.12, "H6": 0.13, "H7": 0.11, "H8": 0.08, "H9": 0.09, "H10": 0.12, "O1": -1.11, "O2": -1.12, "O3": -0.48, "O4": -0.5, "O5": -1.24, "N1": -0.88, "N2": -0.76, "N3": 0.36}, "mean_basin_volumes_Å3": {"C": 9.4, "H": 5.6, "O": 15.6, "N": 11.6, "Cl": 28.5}}, "ground_state": {"method": "r²SCAN+rVV10", "program": "our DFT code", "energy_above_hull_meV_per_atom": 408, "magnetic_order": "none"}, "notes_on_the_results": {"notes": ["The remaining notes are on the crystal's structure and ground state.", "Its volume ends 7% smaller than in the measured structure from which it began. The calculation leaves out thermal and zero-point expansion.", "In our tests on crystals of molecules, so narrow a gap in r²SCAN+rVV10 was typically 25 to 40% narrower than HSE06's, which may itself be too narrow."]}, "run_times": {"this_property": ["Our DFT code, r²SCAN+rVV10 single point with Bader charges (68 atoms, 60 k-points): 74 s on 16 vCPUs (Intel Xeon)."]}}